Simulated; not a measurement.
{"formula": "MnSeO4", "space_group": "Pnma", "property": "magnetic ground state among collinear orders", "method": {"name": "r²SCAN+U (U = 1.7 eV on Mn)", "program": "dft", "known_error": "On oxides and halides with a U in our tests, it told rightly whether a magnet has a net moment or is an antiferromagnet in 158 of 184, missed measured ordered moments by 0.3 μB on average, and gave an order to 10 of 11 that really have none. Its competing phases and elements may have used one too. Put on one zero, their energies agreed within 0.13 meV per atom in nine of ten, but about one magnetic run in fifty ended in another state."}, "notes": ["The moments are spins alone, and a site's is that within a sphere whose radius is about 0.4 of its atom's shortest bond.", "In our tests on oxides of divalent Mn or Ni, the gap in r²SCAN with a U was mostly too narrow, by up to 1.8 eV."], "caution": "Some of these results are doubtful; see the notes after them.", "structure": {"cell": {"a": 9.292, "b": 7.007, "c": 4.998}, "sites": [["Mn", "4a", 0, 0, 0], ["Se", "4c", 0.181, 0.25, 0.4815], ["O", "4c", 0.1236, 0.25, 0.7954], ["O", "4c", 0.3603, 0.25, 0.4575], ["O", "8d", 0.1263, 0.0541, 0.3363]], "relaxed_in": "r²SCAN+U (U = 1.7 eV on Mn)", "starting_structure": "a measured one from the Crystallography Open Database"}, "values": {"magnetic_order": "antiferromagnetic", "kind_of_order_is_decided_in_this_method": true, "net_moment_μB_per_formula_unit": 0.0, "site_moments_μB": {"Mn": [4.19, -4.19]}, "list_of_orders": [{"order": "the ground state's order (spins opposed in all of the Mn–Mn pairs at 3.50 Å, none at 5.00 Å and none at 5.28 Å)", "energy_meV_per_magnetic_atom": -11.3}, {"order": "spins opposed in all of the Mn–Mn pairs at 3.50 Å, none at 5.00 Å and half at 5.28 Å", "energy_meV_per_magnetic_atom": -9.1}, {"order": "spins opposed in half of the Mn–Mn pairs at 3.50 Å, all at 5.00 Å and half at 5.28 Å", "energy_meV_per_magnetic_atom": -7.3}, {"order": "spins opposed in all of the Mn–Mn pairs at 3.50 Å, none at 5.00 Å and all at 5.28 Å", "energy_meV_per_magnetic_atom": -6.8}, {"order": "parallel spins", "energy_meV_per_magnetic_atom": 0}]}, "ground_state": {"method": "r²SCAN+U", "program": "dft", "energy_above_hull_meV_per_atom": 61}, "notes_on_the_results": {"notes": ["By their coarse meshes of k-points, the list's energies can be several meV off.", "Spins are opposed in all of the Mn–Mn pairs at 3.50 Å and in none at 5.00 Å. The spins form alternating (010) layers, 3.5 Å apart.", "This is the lowest state found from 15 collinear starts. The list's distances and energies, per Mn, are from rougher runs with fewer k-points, on the structure relaxed from parallel spins. With the full k-points, and relaxed only where that promised a gain, this state lies 11.3 meV per Mn below parallel spins. Relaxing this order promised next to no gain, so its structure is the one to which the parallel start relaxed. The list leaves out further states, from −6.1 up."]}}